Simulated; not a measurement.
{"formula": "CrTa3Se6", "space_group": "P6_322", "property": "electric field gradients and quadrupole couplings", "method": {"name": "r²SCAN", "program": "dft", "known_error": "In our tests on 74 crystals, none a known magnet or with a U, 83 quadrupole couplings lay typically 10% from the measured ones, but small ones can be far off, and in four salts with nearly degenerate d orbitals Fe's Mössbauer splittings were mostly 1.6 to 3 times too large."}, "notes": ["The gradients are for atoms at rest. Vzz is the tensor's principal value of largest size. A coupling is the size of eQVzz/h, for the isotope's tabulated quadrupole moment Q (Stone, IAEA, INDC(NDS)-0833, 2021). A site's number counts its element's sites in the structure's order.", "Spin–orbit coupling is left out, which can move the gradients at and beside Ta. In our tests it moved some heavy elements' by next to nothing, and Bi's in Bi₂Se₃ by over half.", "The gradients are those of the magnetic state, whose order, uneven filling of the orbitals or slight distortion can give a site a gradient or an asymmetry that the structure's symmetry forbids. Where it makes a site's atoms differ, the largest is given. An NQR line leaves out the hyperfine field of that order, which would split it.", "The remaining notes are on the crystal's structure and ground state.", "Without a U, r²SCAN can turn an insulating sulfide or selenide with moments into a metal, as r²SCAN did GaV₄S₈ in our tests, though most such metals had no gap in HSE06 either.", "r²SCAN can give a metal moments that are too large, or that the real one lacks, and can choose the wrong order."], "caution": "Some of these results are doubtful; see the notes after them.", "structure": {"cell": {"a": 6.006, "c": 12.948}, "sites": [["Cr", "2c", "1/3", "2/3", 0.25], ["Ta", "2a", 0, 0, 0], ["Ta", "4f", "1/3", "2/3", 0.5007], ["Se", "12i", 0.0037, 0.3331, 0.8713]], "relaxed_in": "r²SCAN", "starting_structure": "a calculated one from the Materials Project"}, "values": {"sites": {"Cr": {"Vzz_1e21_V_per_m2": -1.55, "asymmetry": 0.0, "Vzz_axis": "along c", "isotope": "53Cr", "quadrupole_coupling_size_MHz": 5.61, "highest_NQR_line_MHz": 2.81}, "Ta1": {"Vzz_1e21_V_per_m2": -5.83, "asymmetry": 0.0, "isotope": "181Ta", "quadrupole_coupling_size_MHz": 447, "highest_NQR_line_MHz": 95.7}, "Ta2": {"Vzz_1e21_V_per_m2": -8.76, "asymmetry": 0.0, "isotope": "181Ta", "quadrupole_coupling_size_MHz": 671, "highest_NQR_line_MHz": 144}, "Se": {"Vzz_1e21_V_per_m2": 7.37, "asymmetry": 0.17}}}, "ground_state": {"method": "r²SCAN", "program": "dft", "energy_above_hull_meV_per_atom": 0, "magnetic_order": "ferromagnetic"}, "notes_on_the_results": {"notes": ["By Löwdin's projections, Cr's d orbitals hold 4.83 electrons, and dxy + dx²−y² − (dxz + dyz)/2 − dz² is −0.06, with z along the axis of Vzz. These counts move charge from anions to cations, so they compare only between sites with like neighbours, and to about 0.03 electron. A positive imbalance makes Vzz more positive, but uneven p orbitals, which aren't counted, often outweigh it.", "At Ta1, Ta2 and Se, a coarser mesh of k-points may change the gradient by up to a quarter, or by 0.04 × 10²¹ V/m² where it is small."]}, "run_times": {"this_property": ["r²SCAN single point with electric field gradients, 2 runs (20 atoms, spin-polarised): 2.0 min (256 k-points) and 2.3 min (480 k-points) on 16 vCPUs.", "r²SCAN single point (20 atoms, 256 k-points, spin-polarised): 2.2 min on 16 vCPUs (AMD EPYC).", "Together these used 1.7 vCPU-hours."]}}